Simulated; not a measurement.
{"film": "amorphous In–Ga–Zn oxide (In:Ga:Zn = 2:1:2)", "defect": "one added H", "method": "Plane-wave PAW DFT in VASP 6.6.1, with the potentials In_d, Ga_d_GW, Zn, O and H, at 450 eV, in a periodic amorphous cell of about 72 metal atoms, made self-consistent at the one k-point (¼, ¼, ¼). Each run begins with a rough one in PBEsol, which in a charged cell gives a BRMIX warning, as it starts from neutral atoms. Every run is a single point at a structure that r²SCAN relaxed in our DFT code, in a cell that a learned potential had quenched. A defect's structure is a minimum from a search about one site. It needn't be the lowest there, nor its charge the stable one. The cell has one defect for about 100 O, and a uniform background cancels any charge. Its O are matched to the perfect film's by the least movement, which also names any vacant site, and a distance from the defect is from the nearest of that site and its H. r²SCAN and LAK are meta-GGAs, and HSE06 is a screened hybrid. A shift is a core electron's binding energy, as XPS sees it, less its element's mean in the perfect cell. An initial-state shift has no hole, and is that of the depth of r²SCAN's 1s level, for the metals too. A shift with the hole comes from the cost in total energy of taking an electron from one atom's O 1s, In 3d, Ga 2p or Zn 2p shell and out of the cell, while the valence electrons relax, without spin, and the atoms and the other core electrons are held. That cost less the 1s level's depth is set against its mean over eight O, or two atoms of that metal, drawn at random from the perfect cell, and the difference is added to the initial-state shift. A defect's cell is aligned with the perfect one on the levels of the half of the atoms that lie furthest from the defect. The atoms described are any hydroxyl's O, the nearest metal to any H on metal and, where electrons are trapped, the nearby metal or pair of metals whose spheres gain most s electrons in r²SCAN. Beside an H, those must also match the metals that hold the electrons in our DFT code. If that leaves no O or no metal, the most changed one is added, which is that within 4 Å whose 1s level the defect moves most, up or down. In, Ga and Zn count as bonded to O within 2.65, 2.35 and 2.5 Å, and to H within 2.45, 2.2 and 2.25, and H to O within 1.3.", "film's_making": "The film is modelled by 7 cubic, periodic and stoichiometric cells of 161 atoms, with no surface and no hydrogen of their own. A learned potential cooled each from a melt, at 10 K/ps from 1,900 to 700 K, at no pressure. 1 more of this film's cells was dropped for beginning to crystallise. r²SCAN relaxed the cells to zero pressure, though a cube keeps a shear stress of about 1 GPa, and aged them: it put a vacancy (neutral, and +2) or a proton at each O, or a hydride beside each metal atom, relaxed, undid that and relaxed again, and kept any form that was over 0.04 eV lower with no O–O or metal–metal bond. A wider search can still find lower ones. A sputtered or ALD film isn't made so, and its structure may differ.", "known_errors": "An initial-state shift can have the wrong sign beside a defect: in our first 450 or so defects, r²SCAN's hole added 0.4 to 1.0 eV at a hydroxyl, and took 0.3 to 1.0 eV from a metal with trapped electrons, 0.2 ± 0.1 from a hydride's metal and 0.1 ± 0.2 from an O beside a vacancy. Beside a charged defect that was alone, with no free carriers, the shifts would be roughly 0.2 eV higher for each positive charge and lower for each negative one, which can be 100% of them, and that isn't added. The few drawn atoms leave the zero of the shifts with a hole unsure by about 0.04 eV, or 8% of a shift of 0.5 eV. In five defects' cells, a cutoff of 600 eV or four k-points moved r²SCAN's shifts by at most 0.01 eV, or 2% of their mean size. Between gases, such shifts were within about 5% of those of PySCF with all electrons, though each metal had only two or three gases. No larger cell was tried, and no second code has repeated a film.", "lab_check": "Against hydroxyls' measured O 1s shifts in eight crystalline hydroxides and oxyhydroxides, r²SCAN's were 14% (0.16 eV) off on average, mostly too small, which passes our bar of 25%. LAK's and HSE06's were 12% off. In amorphous InGaZnO₄, ZnGa₂O₄ and ZnAl₂O₄, seven separations of O 1s from a metal's line, less the same in that metal's own oxide, were 92% (0.23 eV) off in r²SCAN, which misses that bar, though the sources themselves scatter by 0.1 to 0.3 eV. The shifts of metal–metal bonds in GaSe and InSe had the right sign and were 33% too small, but are too few for a test. No shift at a vacancy or a hydride was checked.", "series": "XPS shifts: added H atoms in amorphous In–Ga–Zn oxide (In:Ga:Zn = 2:1:2)", "cell": {"name": "cell 4, site 117", "atoms_with_no_defect": "In28 Ga14 Zn28 O91", "side_Å": 12.72, "film's_density_g/cm³": 6.03}, "charge": "−1", "hydrogen_is": "a hydroxyl", "atoms_within_4_Å_of_the_defect_or_described_below,_by_their_numbers_in_this_cell,_xyz_in_Å": "H 161: 0.00 0.00 0.00; O 104: 0.93 0.29 0.07; O 155: -1.57 -0.81 -0.40; Zn 49: 1.96 -1.31 -0.56; Zn 56: -0.51 2.33 -0.46; Zn 47: -0.50 -2.32 -1.14; O 160: -1.42 1.85 1.23; O 111: 0.77 -2.63 0.39; In 22: 1.50 1.73 1.71; O 90: 0.18 2.00 -2.24; In 9: -2.69 0.12 1.40; O 117: 0.96 -1.72 -2.42; In 1: -0.06 -2.14 2.31; Ga 34: -2.77 -0.15 -1.62; O 126: 1.30 3.08 -0.03; O 125: -1.58 -0.88 2.92; O 79: 3.70 -0.56 -0.11; O 139: -3.72 0.91 -0.42; In 0: 2.16 2.59 -2.06; Zn 46: 2.01 -0.11 3.50", "about_this_form": ["In r²SCAN this form's highest filled level lies over the conduction edge or within 0.3 eV of it, so in a larger cell the band may take its electrons.", "Its H is bonded as at charge +1, and metals nearby trap the two further electrons. Except in Ga-rich films with no In, such forms nearly always lie over their site's form at +1 in HSE06, even with the Fermi level at the conduction edge.", "The film doesn't go back once this defect is undone, so its changes include a lasting rearrangement."], "atoms": [{"line": "O 1s of atom 104", "is": "a hydroxyl's O", "neighbours_(and_how_many_O_each_metal_has)": "Zn at 2.01 Å (5 O), In at 2.25 Å (4 O); H at 0.981 Å", "from_the_defect_Å": 0.98, "in_the_perfect_film": "Zn at 1.90 Å (4 O), In at 2.03 Å (4 O), In at 2.22 Å (6 O)", "moved_from_there_Å": 2.07, "initial-state_shift_in_r²SCAN_eV": -0.39, "of_which_the_change_from_the_perfect_film_eV": -0.06, "shift_with_the_hole_eV": {"r²SCAN": 0.0, "LAK": 0.09, "HSE06": -0.11}}, {"line": "In 3d of atom 22", "is": "a metal with a share of the trapped electrons", "neighbours": "O at 2.16, 2.17, 2.21 and 2.25 Å; nearest metal Zn at 2.62 Å", "from_the_defect_Å": 2.85, "in_the_perfect_film": "O at 2.03, 2.06, 2.08 and 2.08 Å; nearest metal Zn at 3.03 Å", "moved_from_there_Å": 0.3, "s_electrons_gained_in_r²SCAN": 0.09, "initial-state_shift_in_r²SCAN_eV": -0.06, "of_which_the_change_from_the_perfect_film_eV": -0.22, "shift_with_the_hole_eV": {"r²SCAN": -0.76, "LAK": -0.78, "HSE06": -0.94}}, {"line": "Zn 2p of atom 46", "is": "a metal with a share of the trapped electrons", "neighbours": "O at 1.92, 1.98 and 2.07 Å; nearest metal In at 2.62 Å", "from_the_defect_Å": 4.04, "in_the_perfect_film": "O at 1.87, 1.90, 1.99 and 2.09 Å; nearest metal Zn at 2.88 Å", "moved_from_there_Å": 0.33, "s_electrons_gained_in_r²SCAN": 0.05, "initial-state_shift_in_r²SCAN_eV": 0.2, "of_which_the_change_from_the_perfect_film_eV": 0.47, "shift_with_the_hole_eV": {"r²SCAN": -0.74, "LAK": -0.86, "HSE06": -0.88}}], "other_atoms_within_4_Å": {"columns": "the atom (and its neighbours), its distance from the defect in Å, its initial-state shift in r²SCAN, and the change in that from the perfect film, in eV", "rows": ["O 155 (InGaZn) 1.81 -0.07 0.13", "Zn 49 (5 O, was 4 O) 2.43 -0.33 -0.38", "Zn 56 (4 O) 2.43 0.15 -0.33", "Zn 47 (4 O) 2.63 -0.17 -0.03", "O 160 (InGaZn) 2.64 0.07 -0.08", "O 111 (In2Zn2) 2.77 -0.10 -0.16", "O 90 (InZn2) 3.00 -0.42 -0.32", "In 9 (6 O) 3.04 0.02 0.10", "O 117 (In2Zn2) 3.11 -0.03 -0.07", "In 1 (5 O, was 6 O) 3.15 0.15 0.04", "Ga 34 (4 O) 3.22 -0.14 0.09", "O 126 (In3Zn) 3.34 -0.30 -0.54", "O 125 (In2Ga) 3.44 -0.14 0.31", "O 79 (InZn3) 3.74 -0.23 -0.05", "O 139 (InGaZn2) 3.85 0.22 0.01", "In 0 (5 O) 3.95 0.06 -0.18"]}, "initial-state_shifts_in_r²SCAN_of_the_cell's_90_O_other_than_a_hydroxyl's": {"mean_change_from_the_perfect_film_of_the_9_within_4_Å_eV": -0.09, "greatest_eV": {"here": 0.83, "at_the_same_sites_in_the_perfect_film": 0.84}, "number_over_+0.8_eV": {"here": 2, "at_the_same_sites_in_the_perfect_film": 3}}, "rough_addition_to_the_shifts_beside_the_defect_if_it_were_alone,_with_no_background_or_free_carriers,_as_a_point_charge_in_the_film's_calculated_static_permittivity_eV": -0.2, "mean_seconds_for_one_hole_on_16_vCPUs,_with_the_last_two_starting_from_r²SCAN's_orbitals": {"the start in PBEsol": 175, "r²SCAN": 287, "LAK": 352, "HSE06": 1815}, "run_times": ["r²SCAN ground state, with core levels and field gradients, in VASP, 2 runs (161 to 162 atoms): 521 to 863 s each on 16 vCPUs (AMD EPYC, Intel Xeon).", "single points with a core hole in r²SCAN, then LAK, then HSE06, in VASP, 3 runs (162 atoms): 2,035 to 2,940 s each on 16 vCPUs (AMD EPYC, Intel Xeon).", "LAK ground state, with core levels and field gradients, in VASP (162 atoms): 521 s on 16 vCPUs (AMD EPYC).", "HSE06 ground state, with core levels and field gradients, in VASP (162 atoms): 2,506 s on 16 vCPUs (AMD EPYC)."]}